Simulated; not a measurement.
{"material": "amorphous Zr₀.₉Ba₀.₁O₁.₃₈N₀.₃₅ on GaN", "family": "amorphous insulators on GaN and silicon carbide", "design": {"channel": "GaN", "host": "Zr", "guest": "Ba", "share": 0.1, "nitrogen": 0.2}, "what": "one periodic stack of amorphous Zr₀.₉Ba₀.₁O₁.₃₈N₀.₃₅ and GaN(0001), with two interfaces", "formula": "Ba4Ga120Zr36H18N136O61", "method": "Quenched from the melt with the learned potential PET-MAD, and partly relaxed in r²SCAN with the channel's inner planes held. The barriers use this stack's line-up, HSE06 edges for the channel, and dielectric-dependent PBE0 edges for the vibrating glass. The channel is two mirrored halves, whose backs are capped with hydrogen and face each other across a gap.", "check_against_measurements": {"summary": "Barriers for holes were compared with 18 photoemission values from three groups, mostly of simple oxides on GaN. A change of insulator within one group's values was 0.63 eV off, against 1.03 eV for predicting no change, but among the metal oxides alone it was hardly better than predicting no change. Barriers for electrons failed the same check (1.6 eV off, no better than no change), and oxynitrides, the interface's own dipole and the other properties are unchecked.", "properties": {"barrier for holes": {"bar": "missed, with an error in a change of 0.63 eV, where 0.5 was allowed and predicting no change gives 1.03", "least_change_taken_as_resolved": "0.65 eV"}}, "failed": {"barrier for electrons": "an error in a change of 1.63 eV, against a bar of 0.50 and 1.60 for predicting no change"}}, "known_limit": "Against 12 measured cases on GaN and SiC, ten of this method's conduction edges were within about 0.8 eV, as often high as low. MgO's was about 3 eV too low, and that of an oxide of Al and Ti 1.5 eV too high. So a change in the barrier for electrons between insulators was no better than predicting none.", "caveats": ["By our own rule, a cell is partly crystallised if its cations' strongest Bragg peak is over half a perfect crystal's. Glassy ones have 0.15 to 0.4 of it, and some lie between.", "The hybrid's gaps of these glasses can miss those of real films by about 2 eV either way. Silica's is 9.9 eV against a measured 8.9 (Afanas'ev and Stesmans, 2000), and MgO's barriers on GaN are 2.3 eV for holes and 0.1 for electrons, against a measured 1.2 and 2.8 (Supardan and colleagues, 2019)."], "against_photoemission": "This very pair wasn't compared. In the check's ZrO₂ on GaN, the insulator's conduction edge over the channel's valence edge is 0.32 eV below one group's measured value, and the barrier for holes is 0.75 eV above one group's measured value. Nitrogen moves the valence edge, and this design may miss by another amount.", "quench_ps": 13.8, "partly_crystallised": false, "strongest_bragg_peak_of_the_cations": 0.307, "barriers_ev": {"electrons": 0.91, "holes": 0.465}, "r2scan_gap_at_one_k_point_ev": 2.325, "largest_force_left_ev_angstrom": 0.428, "structure_from_learned_potential": {"lattice_angstrom": [[9.567, 5.524, 0.0], [-9.567, 5.524, 0.0], [0.0, 0.0, 47.049]], "sites_fractional": [["Ga", 0.0037, 0.5053, 0.598], ["Ga", 0.1763, 0.8405, 0.5949], ["Ga", 0.0096, 0.0074, 0.5963], ["Ga", 0.1701, 0.3374, 0.5938], ["Ga", 0.3385, 0.6691, 0.5959], ["Ga", 0.3387, 0.1716, 0.5951], ["Ga", 0.5097, 0.5049, 0.5983], ["Ga", 0.675, 0.8405, 0.5968], ["Ga", 0.5065, 0.006, 0.5985], ["Ga", 0.6741, 0.3369, 0.5945], ["Ga", 0.8397, 0.6712, 0.5963], ["Ga", 0.841, 0.1708, 0.5957], ["N", 0.172, 0.6707, 0.5828], ["N", 0.3421, 0.0065, 0.5824], ["N", 0.1731, 0.1717, 0.5818], ["N", 0.3424, 0.5031, 0.5829], ["N", 0.5055, 0.8388, 0.5841], ["N", 0.506, 0.3379, 0.5831], ["N", 0.6728, 0.6721, 0.5834], ["N", 0.8416, 0.0051, 0.5824], ["N", 0.6725, 0.1684, 0.5827], ["N", 0.8396, 0.5052, 0.5822], ["N", 0.0065, 0.8387, 0.5832], ["N", 0.0031, 0.3395, 0.5825], ["Ga", 0.167, 0.6666, 0.5413], ["Ga", 0.335, 0.0009, 0.541], ["Ga", 0.1672, 0.1668, 0.5406], ["Ga", 0.3354, 0.5007, 0.5412], ["Ga", 0.5009, 0.8345, 0.5418], ["Ga", 0.5007, 0.3344, 0.5412], ["Ga", 0.6672, 0.6672, 0.5416], ["Ga", 0.8343, 0.0006, 0.5411], ["Ga", 0.667, 0.1661, 0.5412], ["Ga", 0.8348, 0.501, 0.541], ["Ga", 0.0005, 0.834, 0.5413], ["Ga", 0.9997, 0.3343, 0.541], ["N", 0.0, 0.5, 0.5275], ["N", 0.1667, 0.8333, 0.5275], ["N", 0.0, 0.0, 0.5275], ["N", 0.1667, 0.3333, 0.5275], ["N", 0.3333, 0.6667, 0.5275], ["N", 0.3333, 0.1667, 0.5275], ["N", 0.5, 0.5, 0.5275], ["N", 0.6667, 0.8333, 0.5275], ["N", 0.5, 0.0, 0.5275], ["N", 0.6667, 0.3333, 0.5275], ["N", 0.8333, 0.6667, 0.5275], ["N", 0.8333, 0.1667, 0.5275], ["Ga", 0.0, 0.5, 0.4859], ["Ga", 0.1667, 0.8333, 0.4859], ["Ga", 0.0, 0.0, 0.4859], ["Ga", 0.1667, 0.3333, 0.4859], ["Ga", 0.3333, 0.6667, 0.4859], ["Ga", 0.3333, 0.1667, 0.4859], ["Ga", 0.5, 0.5, 0.4859], ["Ga", 0.6667, 0.8333, 0.4859], ["Ga", 0.5, 0.0, 0.4859], ["Ga", 0.6667, 0.3333, 0.4859], ["Ga", 0.8333, 0.6667, 0.4859], ["Ga", 0.8333, 0.1667, 0.4859], ["N", 0.1667, 0.6667, 0.4723], ["N", 0.3333, 1.0, 0.4723], ["N", 0.1667, 0.1667, 0.4723], ["N", 0.3333, 0.5, 0.4723], ["N", 0.5, 0.8333, 0.4723], ["N", 0.5, 0.3333, 0.4723], ["N", 0.6667, 0.6667, 0.4723], ["N", 0.8333, 1.0, 0.4723], ["N", 0.6667, 0.1667, 0.4723], ["N", 0.8333, 0.5, 0.4723], ["N", 0.0, 0.8333, 0.4723], ["N", 1.0, 0.3333, 0.4723], ["Ga", 0.1667, 0.6667, 0.4307], ["Ga", 0.3333, 1.0, 0.4307], ["Ga", 0.1667, 0.1667, 0.4307], ["Ga", 0.3333, 0.5, 0.4307], ["Ga", 0.5, 0.8333, 0.4307], ["Ga", 0.5, 0.3333, 0.4307], ["Ga", 0.6667, 0.6667, 0.4307], ["Ga", 0.8333, 1.0, 0.4307], ["Ga", 0.6667, 0.1667, 0.4307], ["Ga", 0.8333, 0.5, 0.4307], ["Ga", 0.0, 0.8333, 0.4307], ["Ga", 1.0, 0.3333, 0.4307], ["N", 0.0, 0.5, 0.4171], ["N", 0.1667, 0.8333, 0.4171], ["N", 0.0, 0.0, 0.4171], ["N", 0.1667, 0.3333, 0.4171], ["N", 0.3333, 0.6667, 0.4171], ["N", 0.3333, 0.1667, 0.4171], ["N", 0.5, 0.5, 0.4171], ["N", 0.6667, 0.8333, 0.4171], ["N", 0.5, 0.0, 0.4171], ["N", 0.6667, 0.3333, 0.4171], ["N", 0.8333, 0.6667, 0.4171], ["N", 0.8333, 0.1667, 0.4171], ["Ga", 0.0, 0.5, 0.3755], ["Ga", 0.1667, 0.8333, 0.3755], ["Ga", 0.0, 0.0, 0.3755], ["Ga", 0.1667, 0.3333, 0.3755], ["Ga", 0.3333, 0.6667, 0.3755], ["Ga", 0.3333, 0.1667, 0.3755], ["Ga", 0.5, 0.5, 0.3755], ["Ga", 0.6667, 0.8333, 0.3755], ["Ga", 0.5, 0.0, 0.3755], ["Ga", 0.6667, 0.3333, 0.3755], ["Ga", 0.8333, 0.6667, 0.3755], ["Ga", 0.8333, 0.1667, 0.3755], ["N", 0.1667, 0.6667, 0.3619], ["N", 0.3333, 1.0, 0.3619], ["N", 0.1667, 0.1667, 0.3619], ["N", 0.3333, 0.5, 0.3619], ["N", 0.5, 0.8333, 0.3619], ["N", 0.5, 0.3333, 0.3619], ["N", 0.6667, 0.6667, 0.3619], ["N", 0.8333, 1.0, 0.3619], ["N", 0.6667, 0.1667, 0.3619], ["N", 0.8333, 0.5, 0.3619], ["N", 0.0, 0.8333, 0.3619], ["N", 1.0, 0.3333, 0.3619], ["H", 0.3333, 1.0, 0.3403], ["H", 0.1667, 0.1667, 0.3403], ["H", 0.3333, 0.5, 0.3403], ["H", 0.5, 0.8333, 0.3403], ["H", 0.6667, 0.6667, 0.3403], ["H", 0.6667, 0.1667, 0.3403], ["H", 0.8333, 0.5, 0.3403], ["H", 0.0, 0.8333, 0.3403], ["H", 1.0, 0.3333, 0.3403], ["Ga", 0.994, 0.495, 0.0018], ["Ga", 0.1621, 0.8283, 0.0089], ["Ga", 0.0059, 0.0046, 0.9986], ["Ga", 0.1723, 0.3387, 0.9992], ["Ga", 0.3349, 0.6744, 0.001], ["Ga", 0.3426, 0.1578, 0.9993], ["Ga", 0.4989, 0.4995, 0.0005], ["Ga", 0.6644, 0.836, 0.9998], ["Ga", 0.4895, 0.0137, 0.9983], ["Ga", 0.6663, 0.3341, 0.0007], ["Ga", 0.8299, 0.6706, 0.9979], ["Ga", 0.8396, 0.1656, 0.9998], ["N", 0.1607, 0.6611, 0.0153], ["N", 0.3243, 0.9916, 0.0179], ["N", 0.177, 0.1712, 0.0118], ["N", 0.3356, 0.5058, 0.0135], ["N", 0.4996, 0.8458, 0.0124], ["N", 0.4998, 0.3321, 0.0138], ["N", 0.6643, 0.6685, 0.0134], ["N", 0.837, 0.9992, 0.0133], ["N", 0.6697, 0.1674, 0.0121], ["N", 0.8313, 0.5045, 0.0136], ["N", 0.9964, 0.8336, 0.0129], ["N", 0.0033, 0.332, 0.0143], ["Ga", 0.1662, 0.6644, 0.0567], ["Ga", 0.3343, 0.0007, 0.0578], ["Ga", 0.1688, 0.1676, 0.0542], ["Ga", 0.3336, 0.5003, 0.0551], ["Ga", 0.5003, 0.8359, 0.0544], ["Ga", 0.4999, 0.3332, 0.0552], ["Ga", 0.6663, 0.6668, 0.0548], ["Ga", 0.8338, 0.9999, 0.0548], ["Ga", 0.6672, 0.1664, 0.0545], ["Ga", 0.8328, 0.501, 0.0551], ["Ga", 0.9971, 0.8334, 0.0557], ["Ga", 0.0006, 0.3325, 0.0554], ["N", 0.0, 0.5, 0.0688], ["N", 0.1667, 0.8333, 0.0688], ["N", 0.0, 0.0, 0.0688], ["N", 0.1667, 0.3333, 0.0688], ["N", 0.3333, 0.6667, 0.0688], ["N", 0.3333, 0.1667, 0.0688], ["N", 0.5, 0.5, 0.0688], ["N", 0.6667, 0.8333, 0.0688], ["N", 0.5, 0.0, 0.0688], ["N", 0.6667, 0.3333, 0.0688], ["N", 0.8333, 0.6667, 0.0688], ["N", 0.8333, 0.1667, 0.0688], ["Ga", 0.0, 0.5, 0.1104], ["Ga", 0.1667, 0.8333, 0.1104], ["Ga", 0.0, 0.0, 0.1104], ["Ga", 0.1667, 0.3333, 0.1104], ["Ga", 0.3333, 0.6667, 0.1104], ["Ga", 0.3333, 0.1667, 0.1104], ["Ga", 0.5, 0.5, 0.1104], ["Ga", 0.6667, 0.8333, 0.1104], ["Ga", 0.5, 0.0, 0.1104], ["Ga", 0.6667, 0.3333, 0.1104], ["Ga", 0.8333, 0.6667, 0.1104], ["Ga", 0.8333, 0.1667, 0.1104], ["N", 0.1667, 0.6667, 0.124], ["N", 0.3333, 1.0, 0.124], ["N", 0.1667, 0.1667, 0.124], ["N", 0.3333, 0.5, 0.124], ["N", 0.5, 0.8333, 0.124], ["N", 0.5, 0.3333, 0.124], ["N", 0.6667, 0.6667, 0.124], ["N", 0.8333, 1.0, 0.124], ["N", 0.6667, 0.1667, 0.124], ["N", 0.8333, 0.5, 0.124], ["N", 0.0, 0.8333, 0.124], ["N", 1.0, 0.3333, 0.124], ["Ga", 0.1667, 0.6667, 0.1656], ["Ga", 0.3333, 1.0, 0.1656], ["Ga", 0.1667, 0.1667, 0.1656], ["Ga", 0.3333, 0.5, 0.1656], ["Ga", 0.5, 0.8333, 0.1656], ["Ga", 0.5, 0.3333, 0.1656], ["Ga", 0.6667, 0.6667, 0.1656], ["Ga", 0.8333, 1.0, 0.1656], ["Ga", 0.6667, 0.1667, 0.1656], ["Ga", 0.8333, 0.5, 0.1656], ["Ga", 0.0, 0.8333, 0.1656], ["Ga", 1.0, 0.3333, 0.1656], ["N", 0.0, 0.5, 0.1792], ["N", 0.1667, 0.8333, 0.1792], ["N", 0.0, 0.0, 0.1792], ["N", 0.1667, 0.3333, 0.1792], ["N", 0.3333, 0.6667, 0.1792], ["N", 0.3333, 0.1667, 0.1792], ["N", 0.5, 0.5, 0.1792], ["N", 0.6667, 0.8333, 0.1792], ["N", 0.5, 0.0, 0.1792], ["N", 0.6667, 0.3333, 0.1792], ["N", 0.8333, 0.6667, 0.1792], ["N", 0.8333, 0.1667, 0.1792], ["Ga", 0.0, 0.5, 0.2208], ["Ga", 0.1667, 0.8333, 0.2208], ["Ga", 0.0, 0.0, 0.2208], ["Ga", 0.1667, 0.3333, 0.2208], ["Ga", 0.3333, 0.6667, 0.2208], ["Ga", 0.3333, 0.1667, 0.2208], ["Ga", 0.5, 0.5, 0.2208], ["Ga", 0.6667, 0.8333, 0.2208], ["Ga", 0.5, 0.0, 0.2208], ["Ga", 0.6667, 0.3333, 0.2208], ["Ga", 0.8333, 0.6667, 0.2208], ["Ga", 0.8333, 0.1667, 0.2208], ["N", 0.1667, 0.6667, 0.2344], ["N", 0.3333, 1.0, 0.2344], ["N", 0.1667, 0.1667, 0.2344], ["N", 0.3333, 0.5, 0.2344], ["N", 0.5, 0.8333, 0.2344], ["N", 0.5, 0.3333, 0.2344], ["N", 0.6667, 0.6667, 0.2344], ["N", 0.8333, 1.0, 0.2344], ["N", 0.6667, 0.1667, 0.2344], ["N", 0.8333, 0.5, 0.2344], ["N", 0.0, 0.8333, 0.2344], ["N", 1.0, 0.3333, 0.2344], ["H", 0.3333, 1.0, 0.2561], ["H", 0.1667, 0.1667, 0.2561], ["H", 0.3333, 0.5, 0.2561], ["H", 0.5, 0.8333, 0.2561], ["H", 0.6667, 0.6667, 0.2561], ["H", 0.6667, 0.1667, 0.2561], ["H", 0.8333, 0.5, 0.2561], ["H", 0.0, 0.8333, 0.2561], ["H", 1.0, 0.3333, 0.2561], ["O", 0.9107, 0.6, 0.8585], ["Zr", 0.9636, 0.1992, 0.7168], ["Zr", 0.7992, 0.7108, 0.7156], ["Zr", 0.963, 0.4844, 0.8832], ["Zr", 0.0373, 0.6937, 0.6587], ["O", 0.2729, 0.4161, 0.683], ["O", 0.0462, 0.1305, 0.7914], ["O", 0.7376, 0.3466, 0.8195], ["O", 0.1653, 0.5739, 0.8519], ["O", 0.4607, 0.7889, 0.731], ["O", 0.1576, 0.3349, 0.6331], ["Zr", 0.6876, 0.1787, 0.6582], ["O", 0.4945, 0.1507, 0.8538], ["O", 0.3618, 0.4111, 0.8204], ["Zr", 0.0872, 0.4597, 0.7548], ["Ba", 0.964, 0.8188, 0.9044], ["Zr", 0.5865, 0.644, 0.7783], ["N", 0.0224, 0.5263, 0.6382], ["O", 0.1931, 0.6626, 0.6841], ["Zr", 0.9918, 0.4622, 0.8177], ["O", 0.7105, 0.7712, 0.7492], ["O", 0.6548, 0.8389, 0.9614], ["O", 0.3122, 0.891, 0.8724], ["O", 0.0355, 0.0275, 0.9602], ["N", 0.1535, 0.4573, 0.7974], ["Zr", 0.8621, 0.0008, 0.6593], ["O", 0.3339, 0.6421, 0.6348], ["O", 0.4993, 0.4767, 0.9614], ["O", 0.6841, 0.0132, 0.8473], ["O", 0.8548, 0.6618, 0.6359], ["N", 0.4752, 0.7181, 0.8012], ["Zr", 0.9175, 0.7541, 0.8299], ["O", 0.7618, 0.8496, 0.8037], ["Zr", 0.1769, 0.0413, 0.719], ["O", 0.0867, 0.9047, 0.849], ["N", 0.8641, 0.5994, 0.7482], ["O", 0.767, 0.095, 0.6904], ["O", 0.5041, 0.8518, 0.9061], ["O", 0.0269, 0.0366, 0.6357], ["O", 0.9773, 0.6306, 0.8032], ["Zr", 0.6834, 0.5034, 0.9385], ["O", 0.2204, 0.2128, 0.9161], ["Zr", 0.6948, 0.4959, 0.66], ["Zr", 0.2454, 0.2746, 0.7845], ["Zr", 0.6154, 0.9874, 0.7282], ["N", 0.8817, 0.6075, 0.6893], ["N", 0.2975, 0.1969, 0.7471], ["O", 0.8792, 0.1767, 0.9606], ["Zr", 0.1772, 0.5044, 0.6574], ["O", 0.0029, 0.8649, 0.7929], ["N", 0.5376, 0.4319, 0.9068], ["Zr", 0.3672, 0.4112, 0.9258], ["Zr", 0.6995, 0.1999, 0.8514], ["O", 0.9035, 0.3923, 0.7759], ["O", 0.4393, 0.4721, 0.7585], ["Zr", 0.3434, 0.0244, 0.6595], ["N", 0.0543, 0.1168, 0.6907], ["N", 0.3325, 0.1531, 0.8042], ["O", 0.9863, 0.8962, 0.7386], ["O", 0.6469, 0.1058, 0.9367], ["Zr", 0.4715, 0.3648, 0.7251], ["Zr", 0.643, 0.8251, 0.8386], ["Ba", 0.5211, 0.6918, 0.6727], ["Zr", 0.8154, 0.4374, 0.7164], ["N", 0.2501, 0.9315, 0.7456], ["N", 0.9659, 0.3854, 0.7152], ["O", 0.1841, 0.3621, 0.9588], ["O", 0.5459, 0.5103, 0.6375], ["O", 0.8367, 0.1608, 0.6362], ["N", 0.5104, 0.0329, 0.6392], ["O", 0.8235, 0.058, 0.745], ["Zr", 0.1605, 0.534, 0.9397], ["O", 0.3255, 0.1679, 0.6353], ["O", 0.7021, 0.8615, 0.6356], ["O", 0.3433, 0.1838, 0.6902], ["N", 0.1952, 0.6763, 0.7525], ["O", 0.3033, 0.8759, 0.806], ["O", 0.6909, 0.5737, 0.8025], ["Zr", 0.2956, 0.9987, 0.8358], ["O", 0.6848, 0.3498, 0.9609], ["O", 0.1813, 0.8938, 0.689], ["O", 0.9232, 0.3343, 0.8517], ["O", 0.1341, 0.6448, 0.9069], ["Zr", 0.3873, 0.8122, 0.7756], ["N", 0.5402, 0.0138, 0.7647], ["Zr", 0.6783, 0.9489, 0.9285], ["O", 0.9999, 0.3508, 0.9146], ["Zr", 0.4096, 0.1125, 0.7682], ["O", 0.311, 0.5446, 0.9104], ["O", 0.7682, 0.7605, 0.8566], ["O", 0.1918, 0.8634, 0.6348], ["Zr", 0.9011, 0.9606, 0.7731], ["O", 0.1212, 0.2996, 0.7462], ["Zr", 0.3284, 0.7287, 0.8845], ["Zr", 0.3127, 0.5555, 0.8259], ["O", 0.423, 0.099, 0.9704], ["O", 0.7893, 0.845, 0.6886], ["O", 0.7405, 0.2757, 0.891], ["Zr", 0.0332, 0.1651, 0.9343], ["O", 0.6938, 0.3417, 0.6339], ["N", 0.6028, 0.3221, 0.7496], ["O", 0.8493, 0.5056, 0.9166], ["O", 0.67, 0.3151, 0.6866], ["Ba", 0.4446, 0.1115, 0.9133], ["Zr", 0.8163, 0.3026, 0.9362], ["Zr", 0.2863, 0.8113, 0.7145], ["O", 0.9809, 0.4681, 0.9631], ["Ba", 0.5691, 0.4297, 0.8513], ["O", 0.4672, 0.9884, 0.6985], ["Zr", 0.0547, 0.7602, 0.7645], ["Zr", 0.2133, 0.2344, 0.6624], ["N", 0.6138, 0.5366, 0.7007], ["Zr", 0.7487, 0.4468, 0.7805], ["O", 0.8717, 0.0081, 0.9116], ["O", 0.2969, 0.6807, 0.9639], ["O", 0.8188, 0.6821, 0.9586], ["O", 0.4567, 0.6868, 0.8579]]}, "structure_after_r2scan": {"lattice_angstrom": [[9.567, 5.524, 0.0], [-9.567, 5.524, 0.0], [0.0, 0.0, 47.049]], "sites_fractional": [["Ga", 0.0003, 0.5009, 0.5978], ["Ga", 0.1718, 0.8355, 0.5955], ["Ga", 0.0049, 0.0034, 0.5968], ["Ga", 0.167, 0.333, 0.5937], ["Ga", 0.3352, 0.6654, 0.596], ["Ga", 0.3346, 0.1669, 0.5961], ["Ga", 0.5059, 0.5009, 0.5982], ["Ga", 0.6704, 0.8356, 0.5969], ["Ga", 0.5018, 0.0022, 0.5984], ["Ga", 0.6713, 0.3335, 0.5942], ["Ga", 0.8356, 0.6664, 0.5966], ["Ga", 0.8378, 0.1664, 0.596], ["N", 0.1692, 0.6674, 0.5827], ["N", 0.337, 0.0022, 0.5826], ["N", 0.1696, 0.167, 0.582], ["N", 0.3391, 0.4995, 0.5828], ["N", 0.502, 0.8352, 0.5839], ["N", 0.502, 0.3332, 0.5832], ["N", 0.6696, 0.6681, 0.5833], ["N", 0.8377, 0.0007, 0.5825], ["N", 0.6696, 0.1648, 0.5826], ["N", 0.8366, 0.502, 0.582], ["N", 0.0027, 0.8349, 0.5836], ["N", 0.0001, 0.3351, 0.5823], ["Ga", 0.1667, 0.6664, 0.5414], ["Ga", 0.3343, 0.0004, 0.5413], ["Ga", 0.1669, 0.1661, 0.5409], ["Ga", 0.335, 0.5003, 0.5413], ["Ga", 0.5004, 0.8341, 0.5419], ["Ga", 0.4998, 0.3336, 0.5415], ["Ga", 0.667, 0.6668, 0.5418], ["Ga", 0.834, 0.0001, 0.5413], ["Ga", 0.6667, 0.1657, 0.5413], ["Ga", 0.8345, 0.5008, 0.5411], ["Ga", 0.0001, 0.8336, 0.5417], ["Ga", 0.9992, 0.3338, 0.5411], ["N", 0.0, 0.5, 0.5275], ["N", 0.1667, 0.8333, 0.5275], ["N", 0.0, 0.0, 0.5275], ["N", 0.1667, 0.3333, 0.5275], ["N", 0.3333, 0.6667, 0.5275], ["N", 0.3333, 0.1667, 0.5275], ["N", 0.5, 0.5, 0.5275], ["N", 0.6667, 0.8333, 0.5275], ["N", 0.5, 0.0, 0.5275], ["N", 0.6667, 0.3333, 0.5275], ["N", 0.8333, 0.6667, 0.5275], ["N", 0.8333, 0.1667, 0.5275], ["Ga", 0.0, 0.5, 0.4859], ["Ga", 0.1667, 0.8333, 0.4859], ["Ga", 0.0, 0.0, 0.4859], ["Ga", 0.1667, 0.3333, 0.4859], ["Ga", 0.3333, 0.6667, 0.4859], ["Ga", 0.3333, 0.1667, 0.4859], ["Ga", 0.5, 0.5, 0.4859], ["Ga", 0.6667, 0.8333, 0.4859], ["Ga", 0.5, 0.0, 0.4859], ["Ga", 0.6667, 0.3333, 0.4859], ["Ga", 0.8333, 0.6667, 0.4859], ["Ga", 0.8333, 0.1667, 0.4859], ["N", 0.1667, 0.6667, 0.4723], ["N", 0.3333, 1.0, 0.4723], ["N", 0.1667, 0.1667, 0.4723], ["N", 0.3333, 0.5, 0.4723], ["N", 0.5, 0.8333, 0.4723], ["N", 0.5, 0.3333, 0.4723], ["N", 0.6667, 0.6667, 0.4723], ["N", 0.8333, 1.0, 0.4723], ["N", 0.6667, 0.1667, 0.4723], ["N", 0.8333, 0.5, 0.4723], ["N", 0.0, 0.8333, 0.4723], ["N", 1.0, 0.3333, 0.4723], ["Ga", 0.1667, 0.6667, 0.4307], ["Ga", 0.3333, 1.0, 0.4307], ["Ga", 0.1667, 0.1667, 0.4307], ["Ga", 0.3333, 0.5, 0.4307], ["Ga", 0.5, 0.8333, 0.4307], ["Ga", 0.5, 0.3333, 0.4307], ["Ga", 0.6667, 0.6667, 0.4307], ["Ga", 0.8333, 1.0, 0.4307], ["Ga", 0.6667, 0.1667, 0.4307], ["Ga", 0.8333, 0.5, 0.4307], ["Ga", 0.0, 0.8333, 0.4307], ["Ga", 1.0, 0.3333, 0.4307], ["N", 0.0, 0.5, 0.4171], ["N", 0.1667, 0.8333, 0.4171], ["N", 0.0, 0.0, 0.4171], ["N", 0.1667, 0.3333, 0.4171], ["N", 0.3333, 0.6667, 0.4171], ["N", 0.3333, 0.1667, 0.4171], ["N", 0.5, 0.5, 0.4171], ["N", 0.6667, 0.8333, 0.4171], ["N", 0.5, 0.0, 0.4171], ["N", 0.6667, 0.3333, 0.4171], ["N", 0.8333, 0.6667, 0.4171], ["N", 0.8333, 0.1667, 0.4171], ["Ga", 0.0, 0.5, 0.3755], ["Ga", 0.1667, 0.8333, 0.3755], ["Ga", 0.0, 0.0, 0.3755], ["Ga", 0.1667, 0.3333, 0.3755], ["Ga", 0.3333, 0.6667, 0.3755], ["Ga", 0.3333, 0.1667, 0.3755], ["Ga", 0.5, 0.5, 0.3755], ["Ga", 0.6667, 0.8333, 0.3755], ["Ga", 0.5, 0.0, 0.3755], ["Ga", 0.6667, 0.3333, 0.3755], ["Ga", 0.8333, 0.6667, 0.3755], ["Ga", 0.8333, 0.1667, 0.3755], ["N", 0.1667, 0.6667, 0.3619], ["N", 0.3333, 1.0, 0.3619], ["N", 0.1667, 0.1667, 0.3619], ["N", 0.3333, 0.5, 0.3619], ["N", 0.5, 0.8333, 0.3619], ["N", 0.5, 0.3333, 0.3619], ["N", 0.6667, 0.6667, 0.3619], ["N", 0.8333, 1.0, 0.3619], ["N", 0.6667, 0.1667, 0.3619], ["N", 0.8333, 0.5, 0.3619], ["N", 0.0, 0.8333, 0.3619], ["N", 1.0, 0.3333, 0.3619], ["H", 0.3333, 1.0, 0.3403], ["H", 0.1667, 0.1667, 0.3403], ["H", 0.3333, 0.5, 0.3403], ["H", 0.5, 0.8333, 0.3403], ["H", 0.6667, 0.6667, 0.3403], ["H", 0.6667, 0.1667, 0.3403], ["H", 0.8333, 0.5, 0.3403], ["H", 0.0, 0.8333, 0.3403], ["H", 1.0, 0.3333, 0.3403], ["Ga", 0.9906, 0.4949, 0.0021], ["Ga", 0.166, 0.8322, 0.0072], ["Ga", 0.0015, 0.0031, 0.9978], ["Ga", 0.1676, 0.3365, 0.9999], ["Ga", 0.3343, 0.675, 0.0013], ["Ga", 0.3337, 0.1606, 0.9996], ["Ga", 0.4958, 0.497, 0.0007], ["Ga", 0.6617, 0.8319, 0.9986], ["Ga", 0.4966, 0.0179, 0.9932], ["Ga", 0.6621, 0.3334, 0.0017], ["Ga", 0.829, 0.6686, 0.997], ["Ga", 0.8321, 0.1628, 0.0002], ["N", 0.1589, 0.6619, 0.0151], ["N", 0.3324, 0.9949, 0.0156], ["N", 0.1692, 0.169, 0.0124], ["N", 0.3325, 0.504, 0.0134], ["N", 0.5006, 0.8433, 0.0121], ["N", 0.496, 0.331, 0.0144], ["N", 0.6638, 0.666, 0.0128], ["N", 0.8331, 0.9972, 0.0128], ["N", 0.6666, 0.1683, 0.0127], ["N", 0.8283, 0.5038, 0.0137], ["N", 0.997, 0.8336, 0.012], ["N", 0.9985, 0.3301, 0.0141], ["Ga", 0.166, 0.665, 0.0564], ["Ga", 0.336, 0.0009, 0.0562], ["Ga", 0.1676, 0.167, 0.0544], ["Ga", 0.3334, 0.5005, 0.0551], ["Ga", 0.5011, 0.8367, 0.0538], ["Ga", 0.4994, 0.3331, 0.0554], ["Ga", 0.6663, 0.667, 0.0545], ["Ga", 0.8329, 0.9993, 0.0545], ["Ga", 0.6657, 0.1656, 0.0545], ["Ga", 0.8322, 0.501, 0.0551], ["Ga", 0.9974, 0.8333, 0.0551], ["Ga", 0.9999, 0.3322, 0.0553], ["N", 0.0, 0.5, 0.0688], ["N", 0.1667, 0.8333, 0.0688], ["N", 0.0, 0.0, 0.0688], ["N", 0.1667, 0.3333, 0.0688], ["N", 0.3333, 0.6667, 0.0688], ["N", 0.3333, 0.1667, 0.0688], ["N", 0.5, 0.5, 0.0688], ["N", 0.6667, 0.8333, 0.0688], ["N", 0.5, 0.0, 0.0688], ["N", 0.6667, 0.3333, 0.0688], ["N", 0.8333, 0.6667, 0.0688], ["N", 0.8333, 0.1667, 0.0688], ["Ga", 0.0, 0.5, 0.1104], ["Ga", 0.1667, 0.8333, 0.1104], ["Ga", 0.0, 0.0, 0.1104], ["Ga", 0.1667, 0.3333, 0.1104], ["Ga", 0.3333, 0.6667, 0.1104], ["Ga", 0.3333, 0.1667, 0.1104], ["Ga", 0.5, 0.5, 0.1104], ["Ga", 0.6667, 0.8333, 0.1104], ["Ga", 0.5, 0.0, 0.1104], ["Ga", 0.6667, 0.3333, 0.1104], ["Ga", 0.8333, 0.6667, 0.1104], ["Ga", 0.8333, 0.1667, 0.1104], ["N", 0.1667, 0.6667, 0.124], ["N", 0.3333, 1.0, 0.124], ["N", 0.1667, 0.1667, 0.124], ["N", 0.3333, 0.5, 0.124], ["N", 0.5, 0.8333, 0.124], ["N", 0.5, 0.3333, 0.124], ["N", 0.6667, 0.6667, 0.124], ["N", 0.8333, 1.0, 0.124], ["N", 0.6667, 0.1667, 0.124], ["N", 0.8333, 0.5, 0.124], ["N", 0.0, 0.8333, 0.124], ["N", 1.0, 0.3333, 0.124], ["Ga", 0.1667, 0.6667, 0.1656], ["Ga", 0.3333, 1.0, 0.1656], ["Ga", 0.1667, 0.1667, 0.1656], ["Ga", 0.3333, 0.5, 0.1656], ["Ga", 0.5, 0.8333, 0.1656], ["Ga", 0.5, 0.3333, 0.1656], ["Ga", 0.6667, 0.6667, 0.1656], ["Ga", 0.8333, 1.0, 0.1656], ["Ga", 0.6667, 0.1667, 0.1656], ["Ga", 0.8333, 0.5, 0.1656], ["Ga", 0.0, 0.8333, 0.1656], ["Ga", 1.0, 0.3333, 0.1656], ["N", 0.0, 0.5, 0.1792], ["N", 0.1667, 0.8333, 0.1792], ["N", 0.0, 0.0, 0.1792], ["N", 0.1667, 0.3333, 0.1792], ["N", 0.3333, 0.6667, 0.1792], ["N", 0.3333, 0.1667, 0.1792], ["N", 0.5, 0.5, 0.1792], ["N", 0.6667, 0.8333, 0.1792], ["N", 0.5, 0.0, 0.1792], ["N", 0.6667, 0.3333, 0.1792], ["N", 0.8333, 0.6667, 0.1792], ["N", 0.8333, 0.1667, 0.1792], ["Ga", 0.0, 0.5, 0.2208], ["Ga", 0.1667, 0.8333, 0.2208], ["Ga", 0.0, 0.0, 0.2208], ["Ga", 0.1667, 0.3333, 0.2208], ["Ga", 0.3333, 0.6667, 0.2208], ["Ga", 0.3333, 0.1667, 0.2208], ["Ga", 0.5, 0.5, 0.2208], ["Ga", 0.6667, 0.8333, 0.2208], ["Ga", 0.5, 0.0, 0.2208], ["Ga", 0.6667, 0.3333, 0.2208], ["Ga", 0.8333, 0.6667, 0.2208], ["Ga", 0.8333, 0.1667, 0.2208], ["N", 0.1667, 0.6667, 0.2344], ["N", 0.3333, 1.0, 0.2344], ["N", 0.1667, 0.1667, 0.2344], ["N", 0.3333, 0.5, 0.2344], ["N", 0.5, 0.8333, 0.2344], ["N", 0.5, 0.3333, 0.2344], ["N", 0.6667, 0.6667, 0.2344], ["N", 0.8333, 1.0, 0.2344], ["N", 0.6667, 0.1667, 0.2344], ["N", 0.8333, 0.5, 0.2344], ["N", 0.0, 0.8333, 0.2344], ["N", 1.0, 0.3333, 0.2344], ["H", 0.3333, 1.0, 0.2561], ["H", 0.1667, 0.1667, 0.2561], ["H", 0.3333, 0.5, 0.2561], ["H", 0.5, 0.8333, 0.2561], ["H", 0.6667, 0.6667, 0.2561], ["H", 0.6667, 0.1667, 0.2561], ["H", 0.8333, 0.5, 0.2561], ["H", 0.0, 0.8333, 0.2561], ["H", 1.0, 0.3333, 0.2561], ["O", 0.899, 0.5959, 0.8618], ["Zr", 0.9409, 0.1798, 0.7186], ["Zr", 0.7796, 0.6899, 0.7164], ["Zr", 0.9743, 0.498, 0.8852], ["Zr", 0.0219, 0.6776, 0.6597], ["O", 0.2587, 0.3991, 0.683], ["O", 0.0164, 0.1041, 0.7902], ["O", 0.7073, 0.3214, 0.8237], ["O", 0.1422, 0.5536, 0.8549], ["O", 0.4407, 0.7763, 0.7316], ["O", 0.1508, 0.3246, 0.6328], ["Zr", 0.6786, 0.1683, 0.6573], ["O", 0.4689, 0.1395, 0.8591], ["O", 0.3432, 0.4085, 0.817], ["Zr", 0.0514, 0.4382, 0.7575], ["Ba", 0.9229, 0.8245, 0.9066], ["Zr", 0.5526, 0.6184, 0.7796], ["N", 0.0149, 0.5148, 0.6378], ["O", 0.1728, 0.6387, 0.6852], ["Zr", 0.946, 0.4276, 0.8206], ["O", 0.684, 0.7363, 0.7502], ["O", 0.6607, 0.8261, 0.9597], ["O", 0.3011, 0.8669, 0.87], ["O", 0.0206, 0.0245, 0.9591], ["N", 0.1112, 0.4239, 0.8004], ["Zr", 0.8465, 0.9847, 0.6604], ["O", 0.328, 0.6352, 0.6347], ["O", 0.4906, 0.4677, 0.9617], ["O", 0.6508, 0.0001, 0.8458], ["O", 0.8456, 0.65, 0.6361], ["N", 0.4431, 0.7031, 0.8011], ["Zr", 0.9015, 0.7375, 0.8329], ["O", 0.7209, 0.8317, 0.8025], ["Zr", 0.1523, 0.0179, 0.7194], ["O", 0.0718, 0.8945, 0.8506], ["N", 0.8418, 0.5734, 0.7501], ["O", 0.7468, 0.0744, 0.6897], ["O", 0.4931, 0.8494, 0.9074], ["O", 0.0146, 0.0277, 0.6363], ["O", 0.9544, 0.6058, 0.8059], ["Zr", 0.6664, 0.4904, 0.9386], ["O", 0.1988, 0.2086, 0.9136], ["Zr", 0.6807, 0.4803, 0.66], ["Zr", 0.2129, 0.2555, 0.7845], ["Zr", 0.5913, 0.9763, 0.7277], ["N", 0.8625, 0.586, 0.6898], ["N", 0.2694, 0.1752, 0.7484], ["O", 0.8528, 0.1635, 0.9598], ["Zr", 0.17, 0.4939, 0.6565], ["O", 0.966, 0.8352, 0.7945], ["N", 0.5279, 0.4325, 0.9063], ["Zr", 0.3553, 0.3989, 0.9263], ["Zr", 0.6683, 0.1756, 0.8585], ["O", 0.8643, 0.359, 0.7799], ["O", 0.4094, 0.4571, 0.757], ["Zr", 0.3309, 0.0078, 0.6605], ["N", 0.0342, 0.1004, 0.6919], ["N", 0.3114, 0.144, 0.8063], ["O", 0.9616, 0.8703, 0.7393], ["O", 0.5727, 0.0366, 0.9568], ["Zr", 0.4413, 0.3468, 0.7254], ["Zr", 0.6195, 0.8123, 0.8385], ["Ba", 0.5078, 0.6763, 0.6739], ["Zr", 0.781, 0.4131, 0.7177], ["N", 0.2242, 0.9087, 0.7462], ["N", 0.9271, 0.3566, 0.7191], ["O", 0.1726, 0.3545, 0.9595], ["O", 0.5381, 0.5026, 0.6372], ["O", 0.8286, 0.1503, 0.6359], ["N", 0.5, 0.0259, 0.6387], ["O", 0.7956, 0.0306, 0.7446], ["Zr", 0.1543, 0.5287, 0.9419], ["O", 0.3143, 0.1551, 0.636], ["O", 0.6898, 0.8493, 0.6357], ["O", 0.3179, 0.1613, 0.6913], ["N", 0.1707, 0.654, 0.7541], ["O", 0.2853, 0.8764, 0.8047], ["O", 0.661, 0.5515, 0.8038], ["Zr", 0.2765, 0.9875, 0.8372], ["O", 0.6703, 0.3366, 0.9615], ["O", 0.1581, 0.8716, 0.6893], ["O", 0.8827, 0.3224, 0.8596], ["O", 0.1348, 0.6477, 0.91], ["Zr", 0.3658, 0.802, 0.7752], ["N", 0.5161, 0.0046, 0.7636], ["Zr", 0.6594, 0.9531, 0.9321], ["O", 0.9881, 0.3477, 0.9159], ["Zr", 0.3796, 0.0935, 0.7701], ["O", 0.299, 0.5333, 0.9119], ["O", 0.756, 0.7622, 0.8567], ["O", 0.1818, 0.8482, 0.6353], ["Zr", 0.8683, 0.9317, 0.7729], ["O", 0.0993, 0.2893, 0.7473], ["Zr", 0.3238, 0.7149, 0.8855], ["Zr", 0.2819, 0.5416, 0.8251], ["O", 0.3805, 0.1146, 0.9664], ["O", 0.7749, 0.8227, 0.6885], ["O", 0.6802, 0.1644, 0.904], ["Zr", 0.019, 0.1647, 0.9332], ["O", 0.6891, 0.3346, 0.6334], ["N", 0.5741, 0.3052, 0.7507], ["O", 0.8167, 0.4632, 0.9145], ["O", 0.6477, 0.2932, 0.6859], ["Ba", 0.4037, 0.0591, 0.917], ["Zr", 0.7998, 0.293, 0.9371], ["Zr", 0.2613, 0.7881, 0.7152], ["O", 0.9716, 0.4673, 0.9635], ["Ba", 0.5202, 0.3961, 0.8499], ["O", 0.4386, 0.9651, 0.6975], ["Zr", 0.0286, 0.7373, 0.7664], ["Zr", 0.1953, 0.2159, 0.6628], ["N", 0.5954, 0.5123, 0.7013], ["Zr", 0.7164, 0.4214, 0.7824], ["O", 0.8529, 0.0129, 0.9118], ["O", 0.294, 0.6812, 0.9642], ["O", 0.8163, 0.668, 0.9573], ["O", 0.437, 0.6647, 0.8579]]}, "definitions": "The barrier for holes is the channel's valence edge less the insulator's, and that for electrons is the insulator's conduction edge less the channel's. By our own rule, the glass's valence edge passes over one filled level for every 20 anions, which in oxides usually puts it 0.2 to 0.7 eV under the highest, and with nitrogen can put it further. Its conduction edge passes over up to as many empty levels that are spread over fewer than ten atoms.", "run_times": ["r²SCAN and HSE06 on the channel's crystal (4 atoms): 11 s on 16 vCPUs (Intel Xeon).", "melt, quench and vibrations of the glass with PET-MAD, 6 runs (101 atoms): 837 to 1,061 s each on 4 vCPUs (Intel Xeon).", "r²SCAN relaxation of the glass in the DFT code, 6 runs (101 atoms): 214 to 710 s each on 16 vCPUs (Intel Xeon).", "levels of the glass in the DFT code, once with HSE06 and twice with dielectric-dependent PBE0, 6 runs (101 atoms): 365 to 1,141 s each on 16 vCPUs (Intel Xeon).", "melt and quench of the insulator on the channel with PET-MAD, 10 runs (285 atoms): 1,297 to 2,014 s each on 16 vCPUs (AMD EPYC).", "r²SCAN relaxation of the stack in the DFT code, 10 runs (375 atoms): 410 to 1,495 s each on 16 vCPUs (Intel Xeon)."]}